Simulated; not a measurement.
{"step": "Ir(acac)(CO)2* + O* → Ir(acac)(CO)* + CO2*", "abbreviations": {"acac": "acetylacetonate, C5H7O2"}, "face": "Ir(100)", "about": "Part of a network of reactions for the thermal atomic layer deposition of Ir on itself. The slab was cut from the crystal at rev-vdW-DF2's lattice (a = 3.859 Å), and is 7.7 Å thick, with its lowest 60% of atoms held. In rev-vdW-DF2 its surface energy is 22% above that of the lowest face that was tried, (111). In rev-vdW-DF2's tests of this slab with Cl, CO and an adatom, a finer k-mesh than the energies' moved an energy of adsorption by up to 0.009 eV (0.5%), a wider cell (where the site was the same) by 0.02 eV (0.9%), and more held layers by 0.06 eV (3.3%), where the percentages are of those energies' mean size. This face is as it was cut. A real clean Ir(100) takes on a denser, nearly hexagonal top layer, which many adsorbates undo, and which wasn't calculated.", "method": "Plane-wave PAW DFT in our DFT code. rev-vdW-DF2 made the structures and vibrations, from starts that learned potentials proposed, and r²SCAN+rVV10, optB88-vdW and RPBE are single points on those structures. optB88-vdW is close kin to rev-vdW-DF2, so their agreement shows little, and RPBE has no dispersion, so it binds large fragments too weakly. A star marks what is adsorbed. Each fragment is alone in its cell on a clean face, where a film that grows is crowded and rough. Energies are electronic, with no zero-point energy unless they say so. The slab is Ir125, with its lowest 75 atoms held, in a cell of 1.86 nm² by 25 Å, with a dipole correction. Its k-mesh is 2×2 shifted for structures and 3×3 shifted for energies, which are extrapolated from a Gaussian smearing of 0.2 eV. Each energy had a search for lower electronic states. rev-vdW-DF2's also tested for a magnet, and the other methods have spin only where it found one. Wavenumbers are with the slab held still, so by the reduced mass the stretch of a bond to one of its atoms is too low, by up to about half where that atom is much the lighter. Reactants and products are each at their lowest found, and apart, from runs that aren't among those timed here. For a metal complex that any cycle doses, a whole silane, H2, O2, O3 and N2O, that is only among the forms in which it lands from the gas. Atoms count as bonded within 1.22 times the sum of their covalent radii plus 0.1 Å, and hollows of different stacking aren't told apart.", "search": "The learned potential PET-MAD began 36 scans and 80 guesses with the bonds half made, and refined the lowest. Another learned potential climbed from 32 copies of the lowest tops. DFT tried 1 of the lowest paths, and a lower one may exist. Moves between sites and conformers are taken to be faster than the step. One calculator jumped between all these structures, which is the likely cause of any warning on its trajectory's energy.", "known_errors": ["Against 15 barriers of small molecules on Ru, Rh, Ir and NiAl, derived from measurements (three are those of functionals that match molecular beams, one of them RPBE), the mean absolute error was 0.41 eV (46% of the mean size) in rev-vdW-DF2, 0.50 (55%) in r²SCAN+rVV10, 0.35 (39%) in optB88-vdW and 0.16 (18%) in RPBE. On average rev-vdW-DF2 put the 7 from the gas 0.56 eV (77%) too low, the 5 splittings on the surface 0.29 eV (31%) too low and the 3 recombinations 0.28 eV (22%) too high. In rev-vdW-DF2, 29 differences between them of over 0.2 eV (0.87 on average) were 58% off, and 86% had the right sign. So rev-vdW-DF2 missed our pass mark (0.2 eV and 25%, with differences under 50% off and 85% right in sign). RPBE met it. Trends between faces are barely tested. No measured case had a halogen, a precursor or a large ligand, or was on Mo or a silicide.", "In all 26 whole reactions that were checked against tabulated enthalpies (of metal halides, carbonyls and RuO₄), all four methods put the way from the gaseous precursor to the film too far uphill, by a mean 1.6 to 1.9 eV a molecule (47% to 57% of the mean size). Their spread doesn't show this error, and how it's shared among the steps is unknown.", "A random 162 steps were searched again on PET-MAD alone, about three times as hard and from another seed. In rev-vdW-DF2 its top was over 0.1 eV lower (about 14% of a typical barrier) in 24, and that much higher in 11. Only 10 of the lower ones were converged saddles that lead to the products, and those were at most 0.5 eV lower.", "As a test of the program alone, VASP made r²SCAN+rVV10 single points on the same structures for 1099 steps of smaller fragments without spin. Its barriers differed from our DFT code's by a mean 0.004 eV (0.6% of their mean size), and by at most 0.03."], "outcome": "On the lowest proposed path DFT couldn't converge this step's saddle, so the barrier is only an estimate, which may be too high or too low. The top is no stationary point: DFT relaxed it with its reacting coordinates held where PET-MAD's path was highest, and with springs on any other bond within the adsorbate that was about to part. ", "reaction_energy_eV": {"rev-vdW-DF2": 0.13, "r²SCAN+rVV10": -0.02, "optB88-vdW": 0.27, "RPBE": 0.42, "range": "0.44 eV, 210% of their mean size (0.29 eV without RPBE)", "signs": "too near zero to tell"}, "in_rev-vdW-DF2": {"apart": {"Ir(acac)(CO)2*": "Ir to 4 Ir; C to 1 Ir (×3); O to 1 Ir", "O*": "O to 2 Ir", "Ir(acac)(CO)*": "Ir to 4 Ir; C to 1 Ir (×2); O to 1 Ir (×2); C to 2 Ir", "CO2*": "O to 1 Ir; C to 2 Ir; O to 2 Ir"}, "at_the_top": {"bonds_to_the_slab_Å": {"Ir1–Ir(s)": [2.55, 2.65, 2.69, 2.71], "C8–Ir(s)": [2.21], "C10–Ir(s)": [2.16], "O15–Ir(s)": [2.07], "C18–Ir(s)": [2.18, 2.25], "O20–Ir(s)": [2.15, 2.19]}, "own_bonds_Å": {"C2–C6": 1.5, "Ir1–O7": 2.17, "C6–O7": 1.26, "C6–C8": 1.48, "C8–C10": 1.52, "C10–C11": 1.52, "Ir1–O15": 2.27, "C10–O15": 1.41, "Ir1–C16": 1.87, "C16–O17": 1.16, "C18–O19": 1.21, "C18–O20": 1.38}, "bader_charge_e": -0.87, "bader_charges_e": {"Ir1": 0.52, "C2": 0.01, "C6": 0.83, "O7": -1.07, "C8": -0.13, "C10": 0.4, "C11": 0.03, "O15": -0.92, "C16": 0.96, "O17": -1.09, "C18": 1.3, "O19": -1.07, "O20": -0.93}, "work_function_eV": {"clean": 5.81, "with_it": 5.49}, "d_band_centre_of_the_bonded_atoms_when_clean_eV": -2.03, "largest_move_of_a_slab_atom_Å": 0.27}}, "notes": ["Whatever has over nine atoms other than H is in a wider cell than the rest. Each energy is taken against its own cell's clean slab."], "run_times": ["a search for a fragment's poses with the learned potential PET-MAD (144 atoms): 3,476 s on 16 vCPUs (AMD EPYC).", "a search for a step's saddles with the learned potential PET-MAD (145 atoms): 7,233 s on 16 vCPUs (Intel Xeon).", "rev-vdW-DF2 search for a saddle and its ends in our DFT code, with the learned potential PET-MAD choosing the steps (145 atoms): 12,102 s on 16 vCPUs (Intel Xeon).", "rev-vdW-DF2 relaxation of a slab in our DFT code (125 atoms): 186 s on 16 vCPUs (Intel Xeon).", "a run of our DFT code that needed more memory, 2 runs (125 to 145 atoms): 334 to 450 s each on 16 vCPUs (AMD EPYC, Intel Xeon).", "rev-vdW-DF2 single point on a slab in our DFT code, with a search for lower electronic states, 2 runs (125 to 145 atoms): 431 to 863 s each on 32 vCPUs (AMD EPYC, Intel Xeon).", "r²SCAN+rVV10 single point on a slab in our DFT code, with a search for lower electronic states, 2 runs (125 to 145 atoms): 405 to 755 s each on 16 vCPUs (AMD EPYC, Intel Xeon).", "optB88-vdW single point on a slab in our DFT code, with a search for lower electronic states, 2 runs (125 to 145 atoms): 155 to 615 s each on 16 vCPUs (AMD EPYC, Intel Xeon).", "RPBE single point on a slab in our DFT code, with a search for lower electronic states, 2 runs (125 to 145 atoms): 231 to 333 s each on 16 vCPUs (Intel Xeon).", "rev-vdW-DF2 single point on a slab in our DFT code, with a search for lower electronic states (125 atoms): 291 s on 16 vCPUs (Intel Xeon).", "searches for saddles and their ends with a learned potential, and not DFT (145 atoms): 32 s on one shared H100.", "rev-vdW-DF2 force constants of an adsorbate by finite differences in our DFT code, 4 runs (145 atoms): 1,324 to 3,116 s each on 16 vCPUs (AMD EPYC, Intel Xeon)."]}